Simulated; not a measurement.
{"formula": "Ce3Ga3Ge2O10S3", "space_group": "P-62c", "property": "a calculation that gave no result", "of": "relaxed structure and ground state", "method": {"name": "MS2", "program": "VASP 6.6.1", "in_general": "The crystal is relaxed with density functional theory in VASP, a plane-wave PAW code, using MS2, a meta-GGA functional, with spin. DFT starts from a learned potential's guess (PET-MAD or PET-OMat) where that lies near the starting structure, and from the starting structure too where the guess goes far. A few collinear magnetic orders are tried wherever a moment survives, and the relaxation keeps the starting symmetry unless such an order lowers it. All this is at 0 K, for perfectly ordered crystals, without zero-point energy, spin–orbit coupling, a Hubbard U or long-range dispersion forces. VASP gives the energies, forces and stresses, and our own optimiser moves the atoms and the cell, with the stress corrected for the finite cutoff. In our tests, runs on one structure settled in states up to 0.17 eV per atom apart, and volumes were up to 8% too small.", "caveats": ["The starting structure is from Yan et al., Dalton Transactions, 2025, doi:10.1039/d5dt01100k."]}, "notes": ["Its times may leave out other runs that it had begun."], "structure": {"relaxed_in": null, "starting_structure": "a measured one, from a paper's table", "before_relaxation": {"space_group": "P-62c", "cell": {"a": 10.099, "c": 7.474}, "sites": [["Ce", "6h", 0.0232, 0.3805, 0.25], ["Ga", "6g", 0.8097, 0, 0], ["Ge", "4f", "1/3", "2/3", 0.0131], ["O", "2c", "1/3", "2/3", 0.25], ["O", "6g", 0.177, 0, 0], ["O", "12i", 0.1599, 0.5038, 0.5337], ["S", "6h", 0.014, 0.6902, 0.25]]}}, "notes_on_the_results": {"notes": ["It was stopped before it finished."]}, "run_times": {"this_calculation": ["The learned potential PET-MAD, first guess at the structure, which DFT may not use (42 atoms): 15 s on 4 vCPUs (AMD EPYC).", "VASP, MS2 single point, 6 runs (42 atoms, spin-polarised): from 13 min (12 k-points, light settings) to 47 min (4×4×4 k-mesh) on 16 vCPUs, summing to 2.8 h.", "VASP, MS2 single point (42 atoms, 3×3×3 k-mesh, light settings): 20 min on 4 vCPUs (Intel Xeon).", "The learned potential PET-OMat, finite-difference Hessian to precondition DFT's relaxation, 2 runs (42 atoms): 13 to 16 s each on 4 vCPUs (AMD EPYC).", "VASP, MS2 relaxation, 2 runs (42 atoms, 36 k-points, spin-polarised): 77 min (4 steps) and 4.4 h (13 steps) on 32 vCPUs.", "VASP, MS2 single point, unfinished (42 atoms, 36 k-points, spin-polarised): 6.0 h on 16 vCPUs (Intel Xeon).", "Together these used 325 vCPU-hours."]}}